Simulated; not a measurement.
{"formula": "CuPS", "space_group": "Pnma", "property": "effective masses", "method": {"name": "HSE06 with spin–orbit coupling and without phonons, as the bare bands' conductivity masses, averaged over each edge's carriers at 300 K", "program": "dft"}, "notes": ["Coordinates of k are in the reciprocal axes of the conventional cell.", "The remaining notes are on the crystal's structure and ground state.", "r²SCAN puts Cu's and Ag's filled d levels too high, so such a compound's gap is typically 0.6 to 1.1 eV too narrow, and can close."], "caution": "Some of these results are doubtful; see the notes after them.", "structure": {"cell": {"a": 11.079, "b": 3.547, "c": 5.283}, "sites": [["Cu", "4c", 0.1598, 0.25, 0.0934], ["P", "4c", 0.0079, 0.25, 0.3611], ["S", "4c", 0.336, 0.25, 0.3136]], "relaxed_in": "r²SCAN", "starting_structure": "a calculated one from the Alexandria database"}, "values": {"electron_mass_mₑ": 0.43, "electron_mass_in_the_lightest_direction_mₑ": 0.16, "electron_mass_in_the_heaviest_direction_mₑ": 3.3, "electron_density_of_states_mass_mₑ": 1.8, "effective_density_of_conduction_states_at_300_K_per_cm3": 6e+19, "hole_mass_mₑ": 0.4, "hole_mass_in_the_lightest_direction_mₑ": 0.2, "hole_mass_in_the_heaviest_direction_mₑ": 1.0, "hole_density_of_states_mass_mₑ": 0.48, "effective_density_of_valence_states_at_300_K_per_cm3": 8.2e+18}, "ground_state": {"method": "r²SCAN", "program": "dft", "energy_above_hull_meV_per_atom": 3, "magnetic_order": "none"}, "notes_on_the_results": {"notes": ["Electrons at 300 K, from the DFT code's levels in HSE06, with spin–orbit coupling. The sums are on a k-mesh of 16,128 points, which is filled where there are carriers. HSE06's levels were found at 289 distinct points, and give a gap of 0.55 eV. The electrons lie in one valley that takes in k = (0, 0, 0.33) and the points equivalent to it. The valley that holds the edge is spread out in k, with states within 26 meV of the edge up to 0.20 Å⁻¹ from it.", "Over all their valleys, the conductivity mass is 0.16 mₑ along b, 1.84 along a and 3.27 along c, with a harmonic mean of 0.43. The density-of-states mass is 1.79 mₑ, and so the complexity factor is 8.4, which is that mass over the conductivity mass's harmonic mean in all three directions, both unrounded, to the power 3/2. Somewhere among the calculated states within 0.1 eV of the edge, the band meets the next.", "By our limits, HSE06 was made self-consistent on a thinned k-mesh here. In our tests such a mesh left light masses up to 7% off where the direct gap was under 0.8 eV.", "These values aren't quite converged: between two k-meshes the masses differ by up to 7%, and the complexity factors by up to 0%.", "Holes at 300 K, from the DFT code's levels in HSE06, with spin–orbit coupling. The sums are on a k-mesh of 9,600 points, which is filled where there are carriers. HSE06's levels were found at 74 distinct points, and give a gap of 0.55 eV. The holes lie in one valley at Γ.", "Over all their valleys, the conductivity mass is 0.20 mₑ along b, 0.63 along c and 1.01 along a, with a harmonic mean of 0.40. The density-of-states mass is 0.48 mₑ, and so the complexity factor is 1.3, which is that mass over the conductivity mass's harmonic mean in all three directions, both unrounded, to the power 3/2. Among the calculated states within 0.1 eV of the edge, the next band lies at least 0.22 eV lower at the same wavevector."], "on_the_method": {"known_error": "We have no test on so narrow a gap, and in our tests on 15 crystals without moments and with gaps over 1 eV, HSE06's electron masses were typically 10% from the measured ones, while holes' are less sure."}}, "run_times": {"this_property": ["HSE06 single point with band energies, 2 runs (12 atoms, 72 k-points): 25 s (bands at 4 k-points) and 26 s (bands at 1 k-point) on 16 vCPUs (AMD EPYC).", "HSE06 single point (12 atoms, 72 k-points): 43 s on 16 vCPUs (AMD EPYC).", "r²SCAN single point with band energies, 2 runs (12 atoms, 30 k-points): 15 s (bands at 47 k-points) and 16 s (bands at 48 k-points) on 4 vCPUs (Intel Xeon).", "HSE06+SOC single point with band energies, 42 runs (12 atoms, 32 k-points): from 1.9 min (bands at 5 k-points) to 3.8 min (bands at 11 k-points) on 16 vCPUs, summing to 2.0 h.", "Together these used 33 vCPU-hours."]}}